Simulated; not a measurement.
{"formula": "Zr11Co4In9", "space_group": "Cmmm", "property": "relaxed structure and formation energy", "method": {"name": "r²SCAN", "program": "dft", "known_error": "On magnetic metals in our tests, it missed measured formation enthalpies by 0.08 eV per atom and volumes by 2% on average. Its competing phases and elements may have used any of our builds. Put on one zero, their energies agreed within 0.13 meV per atom in nine of ten, but about one magnetic run in fifty ended in another state."}, "notes": ["A learned potential took the relaxation's first steps, and DFT finished it. No distortion of lower symmetry was looked for, except any that an order of spins or orbitals brings, so the crystal may be unstable against one.", "The hull is built from a list of measured and predicted phases of these elements, in the same method. Most of those were relaxed by a learned potential and then loosely by DFT, which in a few left the potential's cell as it was.", "In our tests the cohesive energies of 22 transition metals missed by 0.4 eV per atom on average, and a compound carries its elements' errors in proportion.", "The states at the Fermi level are averaged over about 0.1 eV.", "A label such as Zr1 counts that element's sites, in the structure's order.", "The formation energy is relative to ω-Zr (lower in r²SCAN than its usual form), ferromagnetic fcc Co (lower in r²SCAN than its usual form) and tetragonal In.", "Our list of phases has no other structure of this formula, so none was compared.", "r²SCAN puts the magnetic metals Cr, Fe and Co too low in energy beside many of their compounds, so one that has been made can seem unstable, most of all where that element is among its competing phases. In our tests, the formation energies of CoSb, Co₂P, Zr₂Co, HfCo₂, FeGe, FeSi and Cr₃Si lay about 0.1 to 0.2 eV per atom above measured ones, but those of Pt's alloys with Cr or Fe (CrPt₃, FePt, FePt₃ and Fe₃Pt) lay about as far below.", "r²SCAN can give a metal moments that are too large, or that the real one lacks, and can choose the wrong order."], "values": {"formation_energy_eV_per_atom": -0.41, "energy_above_hull_meV_per_atom": 19, "cohesive_energy_eV_per_atom": 4.71, "band_gap_eV": 0.0, "states_at_fermi_level_per_eV_per_atom": 0.4, "unenhanced_sommerfeld_coefficient_mJ_per_K2_per_mol_of_atoms": 0.94, "density_g_per_cm3": 7.85, "volume_Å3_per_atom": 20.03, "magnetic_order": "antiferromagnetic", "kind_of_order_is_decided_in_this_method": true, "net_moment_μB_per_formula_unit": 0.0, "dimensions_of_bonding": 3, "is_polar": false, "nearest_neighbours_Å": {"Zr–Co": 2.66, "Co–In": 2.88, "In–In": 2.92, "Zr–In": 2.99, "Zr–Zr": 3.14}, "neighbours": {"Zr1": "8 In at 3.06 Å and 4 Zr (2 at 3.14 and 2 at 3.28 Å) [cuboctahedron]", "Zr2 and Zr4": "4 Co at 2.71 Å, 6 In at 3.06 to 3.26 Å and 2 Zr at 3.28 Å", "Zr3": "5 Zr (1 at 3.14, 2 at 3.28 and 2 at 3.49 Å) and 8 In (4 at 3.14 and 4 at 3.16 Å)", "Zr5": "2 Co at 2.66 Å (76° apart), 6 In (2 at 2.99, 2 at 3.02 and 2 at 3.15 Å) and 4 Zr (1 at 3.23, 2 at 3.28 and 1 at 3.49 Å)", "Co": "6 Zr (2 at 2.66 and 4 at 2.71 Å) and 3 In (1 at 2.88 and 2 at 2.98 Å)", "In1": "4 Co at 2.98 Å, 8 Zr (4 at 3.06 and 4 at 3.08 Å) and 2 In at 3.28 Å", "In2": "3 In (1 at 2.92 and 2 at 3.28 Å), 1 Co at 2.98 Å and 8 Zr at 3.02 to 3.26 Å [distorted anticuboctahedron]", "In3": "1 Co at 2.88 Å, 3 In (1 at 2.99 and 2 at 3.28 Å) and 8 Zr at 2.99 to 3.22 Å [anticuboctahedron]"}, "shortest_distances_of_other_pairs_Å": {"Co–Co": 3.28}, "lowest_mixture_of_other_formulas": [{"formula": "Zr5Co2In4", "space_group": "Pbam", "share_of_atoms": 0.917, "formation_energy_eV_per_atom": -0.428, "structure_is_by_analogy": true}, {"formula": "ZrIn", "space_group": "P4/mmm", "share_of_atoms": 0.083, "formation_energy_eV_per_atom": -0.434, "structure_is_from": "the Materials Project"}], "energy_above_that_mixture_meV_per_atom": 19}, "structure": {"cell": {"a": 14.067, "b": 20.86, "c": 3.276}, "sites": [["Zr", "2a", 0, 0, 0], ["Zr", "4g", 0.3164, 0, 0], ["Zr", "4i", 0, 0.1504, 0], ["Zr", "4i", 0, 0.3752, 0], ["Zr", "8p", 0.2458, 0.1727, 0], ["Co", "8q", 0.1496, 0.3991, 0.5], ["In", "2c", 0.5, 0, 0.5], ["In", "8q", 0.1039, 0.2596, 0.5], ["In", "8q", 0.1503, 0.0716, 0.5]], "relaxed_in": "r²SCAN", "before_relaxation": {"source": "a calculated one from the Alexandria database", "space_group": "Cmmm", "cell": {"a": 13.961, "b": 20.694, "c": 3.357}, "sites": [["Zr", "2a", 0, 0, 0], ["Zr", "4g", 0.3172, 0, 0], ["Zr", "4i", 0, 0.1513, 0], ["Zr", "4i", 0, 0.3759, 0], ["Zr", "8p", 0.2486, 0.1707, 0], ["Co", "8q", 0.1511, 0.3973, 0.5], ["In", "2c", 0.5, 0, 0.5], ["In", "8q", 0.1052, 0.2586, 0.5], ["In", "8q", 0.1493, 0.0718, 0.5]]}}, "notes_on_the_results": {"notes": ["The relaxed crystal is itself among the listed phases, one from Alexandria."]}, "run_times": {"relaxation_and_ground_state": ["The learned potential PET-OMat, first guess at the structure, which DFT may not use (24 atoms): 8 s on 4 vCPUs (AMD EPYC).", "r²SCAN single point (24 atoms, 24 k-points, spin-polarised): 43 s on 4 vCPUs (Intel Xeon).", "r²SCAN single point, 22 runs: from 9 s (24 atoms, 108 k-points, light settings) to 1.7 min (48 atoms, 54 k-points, spin-polarised, light settings) on 16 vCPUs, summing to 19 min.", "r²SCAN relaxation, 3 runs (spin-polarised, 5 steps): from 36 s (24 atoms, 99 k-points) to 2.2 min (48 atoms, 54 k-points) on 16 vCPUs (AMD EPYC), summing to 3.6 min.", "r²SCAN single point with band energies (48 atoms, 96 k-points, bands at 72 k-points, spin-polarised): 2.2 min on 16 vCPUs (AMD EPYC).", "Together these used 6.8 vCPU-hours."]}}